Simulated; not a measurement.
{"formula": "Hf4Ru12C3", "space_group": "P4/mmm", "property": "relaxed structure and formation energy", "method": {"name": "r²SCAN", "program": "dft", "known_error": "On alloys and other crystals with few anions or none in our tests, it missed measured formation enthalpies by 0.05 eV per atom and volumes by 1.5% on average. Its competing phases and elements may have used any of our builds. Put on one zero, their energies agreed within 0.13 meV per atom in nine of ten, but about one magnetic run in fifty ended in another state."}, "notes": ["A learned potential took the relaxation's first steps, and DFT finished it. No distortion of lower symmetry was looked for, except any that an order of spins or orbitals brings, so the crystal may be unstable against one.", "The values with spin–orbit coupling rest on a further run, with no atom moved and the spins started along c. All the others leave it out.", "The hull is built from a list of measured and predicted phases of these elements, in the same method. Most of those were relaxed by a learned potential and then loosely by DFT, which in a few left the potential's cell as it was.", "In our tests the cohesive energies of 22 transition metals missed by 0.4 eV per atom on average, and a compound carries its elements' errors in proportion.", "The states at the Fermi level are averaged over about 0.1 eV.", "A label such as Hf1 counts that element's sites, in the structure's order.", "Our list of phases has no other structure of this formula, so none was compared.", "The relaxed crystal is itself among the listed phases, one from the Materials Project."], "caution": "Some of these results are doubtful; see the notes after them.", "values": {"formation_energy_eV_per_atom": -0.37, "energy_above_hull_meV_per_atom": 64, "cohesive_energy_eV_per_atom": 6.89, "band_gap_eV": 0.0, "states_at_fermi_level_per_eV_per_atom": 0.52, "unenhanced_sommerfeld_coefficient_mJ_per_K2_per_mol_of_atoms": 1.23, "density_g_per_cm3": 12.47, "volume_Å3_per_atom": 13.75, "magnetic_order": "antiferromagnetic", "kind_of_order_is_decided_in_this_method": false, "net_moment_μB_per_formula_unit": 0.0, "formation_energy_with_spin_orbit_eV_per_atom": -0.369, "band_gap_with_spin_orbit_eV": 0.0, "states_at_fermi_level_with_spin_orbit_per_eV_per_atom": 0.54, "dimensions_of_bonding": 3, "is_polar": false, "nearest_neighbours_Å": {"Ru–C": 1.94, "Ru–Ru": 2.74, "Hf–Ru": 2.75}, "neighbours": {"Hf1 and Hf2": "12 Ru at 2.75 to 2.93 Å [cuboctahedron]", "Ru1": "8 Ru (4 at 2.74 and 4 at 2.87 Å) and 4 Hf at 2.75 Å [cuboctahedron]", "Ru2, Ru3 and Ru5": "2 C at 2.02 to 2.14 Å (170 to 180° apart), 8 Ru at 2.82 to 2.94 Å and 4 Hf at 2.82 to 2.93 Å", "Ru4": "1 C at 1.94 Å, 8 Ru (4 at 2.74 and 4 at 2.94 Å) and 4 Hf at 2.87 Å", "C1 and C2": "6 Ru at 1.94 to 2.14 Å [CRu₆ octahedron, uneven bonds, angles 85 to 95°]"}, "shortest_distances_of_other_pairs_Å": {"Hf–Hf": 3.7}, "lowest_mixture_of_other_formulas": [{"formula": "Ru", "share_of_atoms": 0.579}, {"formula": "HfC", "space_group": "Fm-3m", "share_of_atoms": 0.316, "formation_energy_eV_per_atom": -1.086, "structure_is_from": "the Materials Project"}, {"formula": "HfRu", "space_group": "Pm-3m", "share_of_atoms": 0.105, "formation_energy_eV_per_atom": -0.864, "structure_is_from": "the Materials Project"}], "energy_above_that_mixture_meV_per_atom": 64}, "structure": {"cell": {"a": 4.055, "c": 15.892}, "sites": [["Hf", "2g", 0, 0, 0.1274], ["Hf", "2g", 0, 0, 0.3835], ["Ru", "2e", 0, 0.5, 0.5], ["Ru", "2f", 0, 0.5, 0], ["Ru", "2h", 0.5, 0.5, 0.1274], ["Ru", "2h", 0.5, 0.5, 0.3845], ["Ru", "4i", 0, 0.5, 0.2508], ["C", "1c", 0.5, 0.5, 0], ["C", "2h", 0.5, 0.5, 0.2621]], "relaxed_in": "r²SCAN", "before_relaxation": {"source": "a calculated one from the Materials Project", "space_group": "P4/mmm", "cell": {"a": 4.082, "c": 15.98}, "sites": [["Hf", "2g", 0, 0, 0.127], ["Hf", "2g", 0, 0, 0.3823], ["Ru", "2e", 0, 0.5, 0.5], ["Ru", "2f", 0, 0.5, 0], ["Ru", "2h", 0.5, 0.5, 0.1272], ["Ru", "2h", 0.5, 0.5, 0.3841], ["Ru", "4i", 0, 0.5, 0.251], ["C", "1c", 0.5, 0.5, 0], ["C", "2h", 0.5, 0.5, 0.2609]]}}, "notes_on_the_results": {"notes": ["The formation energy is relative to hcp Hf, hcp Ru and graphite.", "The magnetic order is undecided, since the lowest states are too close to rank with confidence. DFT often gives a metal weak moments that the real one lacks, so this one's may not be real."]}, "run_times": {"relaxation_and_ground_state": ["The learned potential PET-MAD, first guess at the structure, which DFT may not use (19 atoms): 14 s on 4 vCPUs (Intel Xeon).", "r²SCAN single point, 6 runs: from 23 s (19 atoms, 32 k-points, spin-polarised) to 6.7 min (38 atoms, 72 k-points, spin-polarised, light settings) on 4 vCPUs (Intel Xeon), summing to 11 min.", "r²SCAN single point, 3 runs (spin-polarised, light settings): from 3 s (38 atoms, 72 k-points) to 7 s (76 atoms, 36 k-points) on one H100 GPU, summing to 15 s.", "r²SCAN single point, 4 runs (spin-polarised): from 58 s (38 atoms, 162 k-points) to 4.0 min (38 atoms, 72 k-points, light settings) on 16 vCPUs, summing to 7.4 min.", "r²SCAN relaxation (19 atoms, 243 k-points, spin-polarised, 6 steps): 47 s on 16 vCPUs (AMD EPYC).", "r²SCAN single point with band energies (38 atoms, 162 k-points, bands at 70 k-points, spin-polarised): 1.7 min on 16 vCPUs (AMD EPYC).", "r²SCAN single point with density of states (38 atoms, 49 k-points, 392-point k-mesh for the density of states, spin-polarised): 72 s on 16 vCPUs (AMD EPYC).", "r²SCAN+SOC single point with density of states (38 atoms, 49 k-points, 392-point k-mesh for the density of states): 62 min on 16 vCPUs (AMD EPYC).", "Together these used 20 vCPU-hours and 15 s of an H100."]}}